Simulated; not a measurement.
{"formula": "InGa4Bi", "space_group": "P6/mmm", "property": "relaxed structure and formation energy", "method": {"name": "r²SCAN", "program": "dft", "known_error": "On alloys and other crystals with few anions or none in our tests, it missed measured formation enthalpies by 0.05 eV per atom and volumes by 1.5% on average. Its competing phases and elements may have used any of our builds. Put on one zero, their energies agreed within 0.13 meV per atom in nine of ten, but about one magnetic run in fifty ended in another state."}, "notes": ["The values with spin–orbit coupling rest on a further run, with no atom moved. All the others leave it out.", "The hull is built from a list of measured and predicted phases of these elements, in the same method. Most of those were relaxed by a learned potential and then loosely by DFT, which in a few left the potential's cell as it was.", "Without spin–orbit coupling, which lowers free atoms of Tl, Pb, Bi and Po, the cohesive energy is too high.", "The states at the Fermi level are averaged over about 0.1 eV.", "The formation energy is relative to tetragonal In, α-Ga and rhombohedral Bi.", "Our list of phases has no other structure of this formula, so none was compared."], "caution": "Some of these results are doubtful; see the notes after them.", "values": {"formation_energy_eV_per_atom": 0.139, "energy_above_hull_meV_per_atom": 168, "cohesive_energy_eV_per_atom": 2.53, "band_gap_eV": 0.0, "states_at_fermi_level_per_eV_per_atom": 0.41, "unenhanced_sommerfeld_coefficient_mJ_per_K2_per_mol_of_atoms": 0.96, "density_g_per_cm3": 7.23, "volume_Å3_per_atom": 23.07, "magnetic_order": "none", "formation_energy_with_spin_orbit_eV_per_atom": 0.133, "band_gap_with_spin_orbit_eV": 0.0, "states_at_fermi_level_with_spin_orbit_per_eV_per_atom": 0.42, "dimensions_of_bonding": 3, "is_polar": false, "nearest_neighbours_Å": {"Ga–Ga": 2.5, "In–Ga": 3.26, "Ga–Bi": 3.31}, "neighbours": {"In": "12 Ga at 3.26 Å", "Ga": "3 Ga at 2.50 Å, 3 In at 3.26 Å and 3 Bi at 3.31 Å", "Bi": "12 Ga at 3.31 Å"}, "lowest_mixture_of_other_formulas": [{"formula": "Ga", "share_of_atoms": 0.667}, {"formula": "InBi", "space_group": "F-43m", "share_of_atoms": 0.333, "formation_energy_eV_per_atom": -0.087, "structure_is_from": "the Materials Project"}], "energy_above_that_mixture_meV_per_atom": 168}, "structure": {"cell": {"a": 4.332, "c": 8.519}, "sites": [["In", "1a", 0, 0, 0], ["Ga", "4h", "1/3", "2/3", 0.2448], ["Bi", "1b", 0, 0, 0.5]], "relaxed_in": "r²SCAN", "before_relaxation": {"source": "a calculated one from the Alexandria database", "space_group": "P6/mmm", "cell": {"a": 4.757, "c": 7.155}, "sites": [["In", "1a", 0, 0, 0], ["Ga", "4h", "1/3", "2/3", 0.239], ["Bi", "1b", 0, 0, 0.5]]}}, "notes_on_the_results": {"notes": ["DFT reaches this structure both by itself and after a learned potential has taken the relaxation's first steps. No distortion of lower symmetry was looked for, except any that an order of spins or orbitals brings, so the crystal may be unstable against one.", "The crystal's relaxation moved far from the starting structure.", "The InBi in the mixture lies 63 meV per atom below a measured form, which is in space group P4/nmm (COD 9008957).", "No lower state came from starting with parallel or opposed spins."]}, "run_times": {"relaxation_and_ground_state": ["The learned potential PET-MAD, first guess at the structure, which DFT may not use (6 atoms): 18 s on 4 vCPUs (AMD EPYC).", "r²SCAN single point, 8 runs: from 9 s (6 atoms, 256 k-points, light settings) to 29 s (12 atoms, 128 k-points, spin-polarised, light settings) on 4 vCPUs (Intel Xeon), summing to 2.2 min.", "r²SCAN relaxation, 4 runs (6 atoms): from 9 s (144 k-points, 5 steps) to 23 s (405 k-points, 7 steps) on 4 vCPUs (Intel Xeon), summing to 65 s.", "r²SCAN relaxation (6 atoms, 864 k-points, 7 steps): 19 s on 16 vCPUs (Intel Xeon).", "r²SCAN single point with band energies (6 atoms, 405 k-points, bands at 147 k-points): 17 s on 4 vCPUs (Intel Xeon).", "r²SCAN single point with density of states (6 atoms, 196 k-points, 1,568-point k-mesh for the density of states): 18 s on 4 vCPUs (Intel Xeon).", "r²SCAN+SOC single point with density of states (6 atoms, 196 k-points, 1,568-point k-mesh for the density of states): 12 s on 16 vCPUs (Intel Xeon).", "Together these used 25 vCPU-minutes."]}}